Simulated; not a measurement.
{"step": "RhF6* → RhF5* + F*", "covered_by": "H*, 12 in the cell, or 11.9 a nm²", "face": "RhAl(110)", "about": "Part of a network of reactions for the thermal atomic layer deposition of RhAl on itself. The slab was cut from the crystal at rev-vdW-DF2's lattice (a = 2.990 Å), and is 6.4 Å thick, with its lowest 50% of atoms held and Al and Rh outermost. In rev-vdW-DF2 it had the lowest surface energy of 8 endings of 5 low-index faces that aren't polar, each in its smallest cell, at chemical potentials midway between those of the film's equilibria with its two neighbouring solids. In rev-vdW-DF2's tests of this slab with Cl, CO and an adatom, a finer k-mesh than the energies' moved an energy of adsorption by up to 0.04 eV (2.3%), a wider cell (where the site was the same) by 0.009 eV (0.5%), and more held layers by 0.06 eV (3.7%), where the percentages are of those energies' mean size.", "method": "Plane-wave PAW DFT in our DFT code. rev-vdW-DF2 made the structures and vibrations, from starts that learned potentials proposed, and r²SCAN+rVV10, optB88-vdW and RPBE are single points on those structures. optB88-vdW is close kin to rev-vdW-DF2, so their agreement shows little. RPBE has no dispersion, so it binds large fragments too weakly, to the slab and to each other. A star marks what is adsorbed. Energies are electronic, with no zero-point energy unless they say so. PET-MAD ran with D3 dispersion. The slab is Al32Rh32, with its lowest 32 atoms held, in a cell of 1.01 nm² by 25 Å, with a dipole correction. Its k-mesh is 2×2 shifted for structures and 3×3 for energies, which are extrapolated from a Gaussian smearing of 0.2 eV. Each energy had a search for lower electronic states. rev-vdW-DF2's also tested for a magnet, and the other methods have spin only where it found one. In a bond or a structure the slab's atoms are marked (s) and the layer's (l), and z is from the slab's highest atom under the layer alone. Atoms count as bonded within 1.22 times the sum of their covalent radii plus 0.1 Å, and hollows of different stacking aren't told apart. Wavenumbers are with the slab held still, so by the reduced mass the stretch of a bond to one of its atoms is too low, by up to about half where that atom is much the lighter. The layer is held still too, so the stretch of a heavy atom's bond to one of its light atoms can be several times too low. The layer's copies are spectators, and whatever the equation names is added to them. Every structure has that same count, which stay whole on the slab but are arranged anew, and its energy is taken against the layer alone, as its own search arranged it, which needn't be the lowest way. What is added can squeeze the spectators into the rest of a small cell, which can cost more than on a wide face at this coverage. Only a metal atom that is added, bare or in a complex, may bond to spectators, and not if one of its ligands is their like. Any other bond to one counts as another species, and so as another step. Whether such a layer would form, or last at a process's temperature, isn't tested here. Each reactant and product is at its lowest found, in a cell of its own with the whole layer. But RhF6* was sought by landing the free molecule, so a lower form may lie behind a barrier. A path may pass through such a form, and the values still count from the given one.", "the_layer_alone_in_rev-vdW-DF2": {"copies_by_their_bonds": {"H to 1 Rh": 8, "H to 1 Al and 1 Rh": 4}}, "search": "The learned potential PET-MAD began 18 scans and 40 guesses with the bonds half made, tried tops in 112 further arrangements of the spectators, and refined the lowest. DFT tried 2 of its lowest paths, and a lower one may exist. Moves between sites, of the spectators too, are taken to be faster than the step.", "known_errors": ["Against 15 barriers of small molecules on Ru, Rh, Ir and NiAl, derived from measurements (three are those of functionals that match molecular beams, one of them RPBE), the mean absolute error was 0.41 eV (46% of the mean size) in rev-vdW-DF2, 0.50 (55%) in r²SCAN+rVV10, 0.35 (39%) in optB88-vdW and 0.16 (18%) in RPBE. On average rev-vdW-DF2 put the 7 from the gas 0.56 eV (77%) too low, the 5 splittings on the surface 0.29 eV (31%) too low and the 3 recombinations 0.28 eV (22%) too high. In rev-vdW-DF2, 29 differences between them of over 0.2 eV (0.87 on average) were 58% off, and 86% had the right sign. So rev-vdW-DF2 missed our pass mark (0.2 eV and 25%, with differences under 50% off and 85% right in sign). RPBE met it. Trends between faces are barely tested. No measured case had a halogen, a precursor or a large ligand, or was on Mo or a silicide.", "In all 26 whole reactions that were checked against tabulated enthalpies (of metal halides, carbonyls and RuO₄), all four methods put the way from the gaseous precursor to the film too far uphill, by a mean 1.6 to 1.9 eV a molecule (47% to 57% of the mean size). Their spread doesn't show this error, and how it's shared among the steps is unknown.", "That check is of clean faces. Among spectators only two values were checked, water's binding among O on Ru and CO's barrier to burning among O on Rh (with 0.44 of a layer, against the measured 0.5), and the mean absolute error was 0.18 eV (20% of the mean size) in rev-vdW-DF2, 0.33 (37%) in r²SCAN+rVV10, 0.18 (21%) in optB88-vdW and 0.27 (30%) in RPBE. These are too few for a pass.", "A lower arrangement may exist. A fragment that is no step's reactant has seldom had such a start.", "Of 161 random states and tops on covered faces, a search twice as long from another seed found one lower by over 0.1 eV for 29 (18%), by 1.12 eV at most, and only a higher one for 25. It found one for 1 of the 2 that had none.", "In 14 random cases with no spin in the narrower cells, VASP's r²SCAN+rVV10 gave the saddles' heights over their two ends within 0.008 eV of this program's on average (1.0% of their mean size), and 0.04 eV at worst."], "outcome": "On the lowest proposed path DFT couldn't converge this step's saddle, so the barrier is only an estimate, which may be too high or too low. The top is no stationary point: DFT relaxed it with its reacting coordinates held where PET-MAD's path was highest, and with springs on any other bond within the adsorbate that was about to part. ", "entrance": "PET-MAD pressed the molecule through the layer onto the slab and lifted it off in several ways, and DFT relaxed only the highest point of the lowest one or two, with the height of its centre held and springs that keep its bonds from stretching far, which can raise it. A point whose layer then moved by over 0.8 Å is passed over, so the easiest way in may be lower. It lay 1.7 Å from the slab, and at -3.08 eV against the free molecule in rev-vdW-DF2. So no clear barrier over the gas was seen, but the potential may hide one further in. In rev-vdW-DF2 it takes 1.0 eV/Å to hold it there, so it's on a steep slope, and the top lies elsewhere. The layer moved by up to 0.3 Å in that relaxation, so a point further in may lie higher.", "in_rev-vdW-DF2": {"apart": {}, "at_the_top": {"bonds_to_the_slab_Å": {"Rh1–Rh(s)": [2.79], "F2–Al(s)": [1.74], "F3–Al(s)": [1.74], "F6–Al(s)": [1.74], "F7–Al(s)": [1.77]}, "own_bonds_Å": {"Rh1–F2": 2.28, "Rh1–F3": 2.23, "Rh1–F4": 1.89, "Rh1–F5": 1.88, "Rh1–F7": 2.27}, "bader_charge_e": -2.92, "bader_charges_e": {"Rh1": 1.34, "F2": -0.82, "F3": -0.82, "F4": -0.49, "F5": -0.49, "F6": -0.82, "F7": -0.82}, "work_function_eV": {"the_layer_alone": 4.74, "with_it": 6.66}, "moment_of_the_cell_μB": 1.31, "to_the_nearest_spectators_Å": ["F2–H(l) 2.22", "F3–H(l) 2.29", "F3–H(l) 2.42"]}}, "notes": ["RhF6* has no energy on this layer, as no state was found in which both stay whole, with no bond between them that would count as another species.", "On the clean face's lowest proposed path DFT found no saddle, as it only falls towards the products, so there is no top to compare."], "run_times": ["a search for a fragment's layers with the learned potential PET-MAD (88 atoms): 1,037 s on 16 vCPUs (AMD EPYC).", "anneals by molecular dynamics, and relaxations with a learned potential, and not DFT (76 atoms): 108 s on one shared H100.", "relaxations with a learned potential, and not DFT (76 atoms): 1 s on one shared H100.", "rev-vdW-DF2 relaxation of a slab in our DFT code, 5 runs (76 atoms): 35 to 139 s each on 16 vCPUs (AMD EPYC).", "rev-vdW-DF2 single point on a slab in our DFT code, with a search for lower electronic states, 4 runs (76 to 83 atoms): 26 to 483 s each on 16 vCPUs (AMD EPYC, Intel Xeon).", "a search for a fragment's poses with the learned potential PET-MAD (71 atoms): 1,091 s on 16 vCPUs (AMD EPYC).", "a search for a step's saddles with the learned potential PET-MAD, 2 runs (71 to 83 atoms): 720 to 1,282 s each on 16 vCPUs (AMD EPYC).", "a search for a fragment's poses among spectators with the learned potential PET-MAD (83 atoms): 795 s on 16 vCPUs (AMD EPYC).", "rev-vdW-DF2 search for a saddle and its ends in our DFT code, with the learned potential PET-MAD choosing the steps (83 atoms): 4,166 s on 16 vCPUs (AMD EPYC).", "r²SCAN+rVV10 single point on a slab in our DFT code, with a search for lower electronic states, 2 runs (76 to 83 atoms): 140 to 456 s each on 16 vCPUs (AMD EPYC).", "optB88-vdW single point on a slab in our DFT code, with a search for lower electronic states, 2 runs (76 to 83 atoms): 42 to 253 s each on 16 vCPUs (AMD EPYC).", "RPBE single point on a slab in our DFT code, with a search for lower electronic states, 2 runs (76 to 83 atoms): 32 to 206 s each on 16 vCPUs (AMD EPYC).", "rev-vdW-DF2 force constants of an adsorbate by finite differences in our DFT code, 2 runs (83 atoms): 457 to 474 s each on 16 vCPUs (AMD EPYC)."]}